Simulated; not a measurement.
{"formula": "ScPd6Zn", "space_group": "P4/mmm", "property": "electric field gradients and quadrupole couplings", "method": {"name": "r²SCAN", "program": "our DFT code", "known_error": "In our tests on 74 crystals, 83 quadrupole couplings of various elements lay typically 10% from the measured ones, and within 25% four times in five, though small ones can be far off."}, "notes": ["The gradients are for atoms at rest. Vzz is the tensor's principal value of largest size. A coupling is the size of eQVzz/h, for the isotope's tabulated quadrupole moment Q (Stone, IAEA, INDC(NDS)-0833, 2021). A site's number counts its element's sites in the structure's order."], "caution": "Some of these results are doubtful; see the notes after them.", "values": {"sites": {"Sc": {"Vzz_1e21_V_per_m2": -0.92, "asymmetry": 0.0, "Vzz_axis": "along c", "isotope": "45Sc", "quadrupole_coupling_size_MHz": 4.87, "highest_NQR_line_MHz": 1.04}, "Pd1": {"Vzz_1e21_V_per_m2": 9.82, "asymmetry": 0.34, "isotope": "105Pd", "quadrupole_coupling_size_MHz": 157, "highest_NQR_line_MHz": 46.0}, "Pd2": {"Vzz_1e21_V_per_m2": -5.22, "asymmetry": 0.07, "isotope": "105Pd", "quadrupole_coupling_size_MHz": 83.3, "highest_NQR_line_MHz": 25.0}, "Zn": {"Vzz_1e21_V_per_m2": 0.53, "asymmetry": 0.0, "isotope": "67Zn", "quadrupole_coupling_size_MHz": 1.57, "highest_NQR_line_MHz": 0.472}}}, "structure": {"cell": {"a": 5.547, "c": 3.933}, "sites": [["Sc", "1a", 0, 0, 0], ["Pd", "2f", 0, 0.5, 0], ["Pd", "4k", 0.2545, 0.2545, 0.5], ["Zn", "1c", 0.5, 0.5, 0]], "relaxed_in": "r²SCAN", "starting_structure": "a calculated one from the Alexandria database"}, "ground_state": {"method": "r²SCAN", "program": "our DFT code", "energy_above_hull_meV_per_atom": 26, "magnetic_order": "none"}, "notes_on_the_results": {"notes": ["The gradient at Pd1 and Pd2 is what is left of large parts that cancel. In our repeats of gradients over 0.3 × 10²¹ V/m² that passed our other checks, our DFT code's and VASP's sizes differed by over a quarter at 3 of 36 sites of Pd and 12 of 55 of Pt.", "At Pd1, Pd2 and Zn, a coarser mesh of k-points may change the gradient by up to a quarter, or by 0.04 × 10²¹ V/m² where it is small."]}, "run_times": {"this_property": ["Our DFT code, r²SCAN single point with electric field gradients (8 atoms, 3,328 k-points): 20 s on 16 vCPUs (AMD EPYC).", "Our DFT code, r²SCAN single point with electric field gradients (8 atoms, 1,568 k-points): 38 s on 4 vCPUs (AMD EPYC).", "Together these used 7.9 vCPU-minutes."]}}